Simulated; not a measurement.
{"step": "CH3CH2OH* → CH2CH2OH* + H*", "covered_by": "Br*, 6 in the cell, or 5.3 a nm²", "face": "Mo(110)", "about": "Part of a network of reactions for the thermal atomic layer deposition of Mo on itself. The slab was cut from the crystal at rev-vdW-DF2's lattice (a = 3.149 Å), and is 6.7 Å thick, with its lowest 50% of atoms held. In rev-vdW-DF2's tests of this slab with Cl, CO and an adatom, a finer k-mesh than the energies' moved an energy of adsorption by up to 0.03 eV (1.5%), a wider cell (where the site was the same) by 0.02 eV (0.8%), and more held layers by 0.02 eV (0.9%), where the percentages are of those energies' mean size. ", "method": "Plane-wave PAW DFT in our DFT code. rev-vdW-DF2 made the structures and vibrations, from starts that learned potentials proposed, and r²SCAN+rVV10, optB88-vdW and RPBE are single points on those structures. optB88-vdW is close kin to rev-vdW-DF2, so their agreement shows little. RPBE has no dispersion, so it binds large fragments too weakly, to the slab and to each other. A star marks what is adsorbed. Energies are electronic, with no zero-point energy unless they say so. PET-MAD ran with D3 dispersion. The slab is Mo64, with its lowest 32 atoms held, in a cell of 1.12 nm² by 25 Å, with a dipole correction. Its k-mesh is 2×2 shifted for structures and 3×3 for energies, which are extrapolated from a Gaussian smearing of 0.2 eV. Each energy had a search for lower electronic states. rev-vdW-DF2's also tested for a magnet, and the other methods have spin only where it found one. In a bond or a structure the slab's atoms are marked (s) and the layer's (l), and z is from the slab's highest atom under the layer alone. Atoms count as bonded within 1.22 times the sum of their covalent radii plus 0.1 Å, and hollows of different stacking aren't told apart. Wavenumbers are with the slab held still, so by the reduced mass the stretch of a bond to one of its atoms is too low, by up to about half where that atom is much the lighter. The layer is held still too, so the stretch of a heavy atom's bond to one of its light atoms can be several times too low. The layer's copies are spectators, and whatever the equation names is added to them. Every structure has that same count, which stay whole on the slab but are arranged anew, and its energy is taken against the layer alone, as its own search arranged it, which needn't be the lowest way. What is added can squeeze the spectators into the rest of a small cell, which can cost more than on a wide face at this coverage. Only a metal atom that is added, bare or in a complex, may bond to spectators, and not if one of its ligands is their like. Any other bond to one counts as another species, and so as another step. Whether such a layer would form, or last at a process's temperature, isn't tested here. Each reactant and product is at its lowest found, in a cell of its own with the whole layer.", "the_layer_alone_in_rev-vdW-DF2": {"copies_by_their_bonds": {"Br to 3 Mo": 6}}, "search": "The learned potential PET-MAD began 18 scans and 40 guesses with the bonds half made, tried tops in 64 further arrangements of the spectators, and refined the lowest. DFT tried 3 of its lowest paths, and a lower one may exist. Moves between sites, of the spectators too, are taken to be faster than the step.", "known_errors": ["Against 15 barriers of small molecules on Ru, Rh, Ir and NiAl, derived from measurements (three are those of functionals that match molecular beams, one of them RPBE), the mean absolute error was 0.41 eV (46% of the mean size) in rev-vdW-DF2, 0.50 (55%) in r²SCAN+rVV10, 0.35 (39%) in optB88-vdW and 0.16 (18%) in RPBE. On average rev-vdW-DF2 put the 7 from the gas 0.56 eV (77%) too low, the 5 splittings on the surface 0.29 eV (31%) too low and the 3 recombinations 0.28 eV (22%) too high. In rev-vdW-DF2, 29 differences between them of over 0.2 eV (0.87 on average) were 58% off, and 86% had the right sign. So rev-vdW-DF2 missed our pass mark (0.2 eV and 25%, with differences under 50% off and 85% right in sign). RPBE met it. Trends between faces are barely tested. No measured case had a halogen, a precursor or a large ligand, or was on Mo or a silicide.", "That check is of clean faces. Among spectators only two values were checked, water's binding among O on Ru and CO's barrier to burning among O on Rh (with 0.44 of a layer, against the measured 0.5), and the mean absolute error was 0.18 eV (20% of the mean size) in rev-vdW-DF2, 0.33 (37%) in r²SCAN+rVV10, 0.18 (21%) in optB88-vdW and 0.27 (30%) in RPBE. These are too few for a pass.", "A lower arrangement may exist. A fragment that is no step's reactant has seldom had such a start.", "Of 161 random states and tops on covered faces, a search twice as long from another seed found one lower by over 0.1 eV for 29 (18%), by 1.12 eV at most, and only a higher one for 25. It found one for 1 of the 2 that had none.", "In 14 random cases with no spin in the narrower cells, VASP's r²SCAN+rVV10 gave the saddles' heights over their two ends within 0.008 eV of this program's on average (1.0% of their mean size), and 0.04 eV at worst."], "outcome": "The top is a saddle that was converged on DFT's forces, with a negative curvature along its mode. DFT relaxations from its two sides gave the structures before and after it. Those could stop at 0.05 eV/Å, so either may be a shelf and no true minimum.", "top_above_the_reactants_eV": {"covered": {"rev-vdW-DF2": 0.98, "r²SCAN+rVV10": 1.01, "optB88-vdW": 1.07, "RPBE": 1.46, "range": "0.48 eV, 42% of their mean size (0.09 eV without RPBE)"}, "clean": {"rev-vdW-DF2": 0.63, "r²SCAN+rVV10": 0.64, "optB88-vdW": 0.71, "RPBE": 0.92}}, "top_above_the_free_molecule_eV": {"covered": {"rev-vdW-DF2": 0.22, "r²SCAN+rVV10": 0.12, "optB88-vdW": 0.24, "RPBE": 1.49, "range": "1.37 eV, 265% of their mean size (0.12 eV without RPBE)", "signs": "agree"}, "clean": {"rev-vdW-DF2": -0.29, "r²SCAN+rVV10": -0.44, "optB88-vdW": -0.25, "RPBE": 0.78}}, "top_above_the_products_eV": {"covered": {"rev-vdW-DF2": 1.02, "r²SCAN+rVV10": 1.14, "optB88-vdW": 1.01, "RPBE": 0.9, "range": "0.24 eV, 24% of their mean size (0.13 eV without RPBE)"}, "clean": {"rev-vdW-DF2": 1.19, "r²SCAN+rVV10": 1.3, "optB88-vdW": 1.19, "RPBE": 1.1}}, "reaction_energy_eV": {"covered": {"rev-vdW-DF2": -0.04, "r²SCAN+rVV10": -0.13, "optB88-vdW": 0.06, "RPBE": 0.55, "range": "0.68 eV, 349% of their mean size (0.19 eV without RPBE)", "signs": "differ"}, "clean": {"rev-vdW-DF2": -0.55, "r²SCAN+rVV10": -0.67, "optB88-vdW": -0.47, "RPBE": -0.18}}, "rise_of_the_top_from_the_clean_face_eV": {"rev-vdW-DF2": 0.51, "r²SCAN+rVV10": 0.56, "optB88-vdW": 0.48, "RPBE": 0.71, "range": "0.23 eV, 41% of their mean size (0.08 eV without RPBE)", "signs": "agree"}, "rates": {"about": "By transition-state theory, at kT/h over the highest in free energy of the top and the two sides, with no tunnelling, diffusion or count of equivalent paths. Where two fragments meet, a constant is per site, and is to be multiplied by both coverages. The adsorbate's atoms vibrate harmonically on a rigid slab, with imaginary modes and those under 50 cm⁻¹ raised to that, which understates the entropy of what is loosely bound. They leave out the layer's own vibrations and the entropy of its arrangements.", "°C": [200, 300, 400], "forward": {"rev-vdW-DF2_zero_point_change_to_the_top_eV": -0.15, "rev-vdW-DF2_prefactor_over_the_top_at_300_°C_per_s": "1.9e+11", "log10_rate_constant_per_s": {"rev-vdW-DF2": [2.5, 4.0, 5.1], "r²SCAN+rVV10": [2.1, 3.7, 4.8], "optB88-vdW": [1.5, 3.2, 4.4], "RPBE": [-2.7, -0.2, 1.5], "range": [5.2, 4.2, 3.6], "range_without_RPBE": [1.0, 0.8, 0.7]}}, "backward": {"rev-vdW-DF2_zero_point_change_to_the_top_eV": -0.01, "rev-vdW-DF2_prefactor_over_the_top_at_300_°C_per_s": "1.8e+13", "log10_rate_constant_per_s": {"rev-vdW-DF2": [2.5, 4.4, 5.8], "r²SCAN+rVV10": [1.1, 3.3, 4.8], "optB88-vdW": [2.6, 4.5, 5.9], "RPBE": [3.7, 5.4, 6.6], "range": [2.6, 2.1, 1.8], "range_without_RPBE": [1.5, 1.2, 1.1]}}, "from_the_gas": {"about": "Of an ideal gas that is trapped at every collision, and then either leaves or takes this step, on 15 sites a nm². It assumes a free way to where the path begins, which may be a ready hole in the layer, so the real chance may be orders of magnitude lower.", "collisions_per_site_and_s_at_10_Pa": [12000.0, 11000.0, 10000.0], "log10_chance_per_collision_if_the_way_in_is_free": {"rev-vdW-DF2": [-6.5, -6.2, -5.9], "r²SCAN+rVV10": [-5.4, -5.3, -5.1], "optB88-vdW": [-6.7, -6.3, -6.0], "RPBE": [-20.1, -17.4, -15.4], "range": [14.7, 12.1, 10.3], "range_without_RPBE": [1.3, 1.0, 0.9]}}}, "in_rev-vdW-DF2": {"apart": {"CH3CH2OH*": "O to 1 Mo", "CH2CH2OH*": "C to 2 Mo; H to 1 Mo; O to 2 Mo", "H*": "H to 3 Mo"}, "along_the_path": {"before": {"eV_against_the_top_on_the_structures_mesh": -0.68, "parting_C1–H4_Å": 1.11, "bonded": "O to 1 Mo"}, "top": {"eV_against_the_top_on_the_structures_mesh": 0.0, "parting_C1–H4_Å": 1.54, "bonded": "C to 1 Mo; H to 2 Mo; O to 1 Mo"}, "after": {"eV_against_the_top_on_the_structures_mesh": -0.53, "parting_C1–H4_Å": 2.37, "bonded": "C to 1 Mo; H to 3 Mo; O to 1 Mo"}}, "at_the_top": {"bonds_to_the_slab_Å": {"C1–Mo(s)": [2.44], "H4–Mo(s)": [1.82, 2.06], "O8–Mo(s)": [2.23]}, "own_bonds_Å": {"C1–H2": 1.1, "C1–H3": 1.1, "C1–C5": 1.51, "C5–H6": 1.1, "C5–H7": 1.1, "C5–O8": 1.46, "O8–H9": 0.98}, "bader_charge_e": -0.39, "bader_charges_e": {"C1": -0.22, "H2": 0.02, "H3": 0.03, "H4": -0.17, "C5": 0.43, "H6": 0.02, "H7": 0.03, "O8": -1.09, "H9": 0.56}, "work_function_eV": {"the_layer_alone": 4.43, "with_it": 4.01}, "wavenumbers_cm-1": "965i 113 136 164 257 275 309 447 498 515 769 857 899 1009 1035 1116 1196 1294 1341 1379 1431 1625 2924 2947 2986 3002 3511", "to_the_nearest_spectators_Å": ["H3–Br(l) 2.70", "H2–Br(l) 2.80", "H3–Br(l) 2.82"], "structure_Å": "C1 0.00 0.00 2.41; H2 -0.75 -0.57 2.98; H3 -0.27 1.06 2.52; H4 -0.19 -1.06 1.30; C5 1.37 -0.30 2.96; H6 1.46 0.01 4.02; H7 1.62 -1.36 2.88; O8 2.44 0.38 2.23; H9 2.41 1.35 2.42; Mo(s) -0.24 0.19 -0.01; Mo(s) 0.62 -2.37 -0.08; Mo(s) 2.48 0.25 0.00; Br(l) 0.57 3.60 2.11; Br(l) -3.21 -1.60 2.12; Br(l) -2.85 2.10 2.10"}}, "doubts": ["The barrier to getting through the layer from the gas has no estimate here, and may be what limits this step."], "run_times": ["a search for a fragment's layers with the learned potential PET-MAD (78 atoms): 1,186 s on 16 vCPUs (AMD EPYC).", "anneals by molecular dynamics, and relaxations with a learned potential, and not DFT (70 atoms): 137 s on one shared H100.", "relaxations with a learned potential, and not DFT (70 atoms): 1 s on one shared H100.", "rev-vdW-DF2 relaxation of a slab in our DFT code, 4 runs (70 atoms): 35 to 64 s each on 16 vCPUs (AMD EPYC).", "rev-vdW-DF2 single point on a slab in our DFT code, with a search for lower electronic states, 4 runs (70 to 79 atoms): 18 to 619 s each on 16 vCPUs (AMD EPYC, Intel Xeon).", "a search for a fragment's poses with the learned potential PET-MAD (73 atoms): 307 s on 16 vCPUs (AMD EPYC).", "a search for a step's saddles with the learned potential PET-MAD, 2 runs (73 to 79 atoms): 864 to 1,095 s each on 16 vCPUs (AMD EPYC).", "a search for a fragment's poses among spectators with the learned potential PET-MAD (79 atoms): 335 s on 16 vCPUs (AMD EPYC).", "rev-vdW-DF2 search for a saddle and its ends in our DFT code, with the learned potential PET-MAD choosing the steps (79 atoms): 2,298 s on 16 vCPUs (Intel Xeon).", "r²SCAN+rVV10 single point on a slab in our DFT code, with a search for lower electronic states, 2 runs (70 to 79 atoms): 139 to 165 s each on 16 vCPUs (AMD EPYC).", "optB88-vdW single point on a slab in our DFT code, with a search for lower electronic states, 2 runs (70 to 79 atoms): 65 to 92 s each on 16 vCPUs (AMD EPYC, Intel Xeon).", "RPBE single point on a slab in our DFT code, with a search for lower electronic states, 2 runs (70 to 79 atoms): 48 to 162 s each on 16 vCPUs (Intel Xeon).", "rev-vdW-DF2 force constants of an adsorbate by finite differences in our DFT code, 2 runs (79 atoms): 356 to 621 s each on 16 vCPUs (AMD EPYC, Intel Xeon)."]}